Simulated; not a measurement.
{"material": "P6₃/mmc Ti₂AlN(0001) on Pnma Ir₃Si₄(100)", "family": "joints between two conductors", "design": {"substrate": "Ir3Si4", "film": "Ti2AlN", "fit": 1}, "method": "One abrupt interface between two stoichiometric slabs in vacuum, at 0 K, with the film strained to the substrate. Indices are on the axes of each space group's standard setting. Each crystal was relaxed beforehand in r²SCAN+rVV10 in VASP. The learned potential PET-MAD ranked its faces and endings, and with D3 chose the arrangement, and but for magnetic metals and some other magnets set the film's thinning and inner displacements and each slab's far face, which DFT holds as they are. r²SCAN+rVV10 in our DFT code (PAW, 480 eV, dipole correction) relaxed up to 6 Å on each side of the interface, and the same atoms of each slab alone, for up to three pairs of endings. The values are those of the pair with the highest work of separation less the cost of its two cuts, which is the potential's less what the bare slabs gain in DFT.", "check_against_measurements": {"summary": "The works were compared with published values for 30 pairs. The 6 pairs of solid elements, whose values rest on estimated surface energies, were 0.27 J/m² off (root mean square), but the 24 of a metal on a carbide, nitride or boride, mostly measured as liquid drops and then raised by 28% (the median by which the solid metals' calculated surface energies exceed their liquids' measured surface tensions), were 1.3 J/m² too high on average, and their differences hardly beat predicting none (1.15 against 1.26 J/m²). The work functions of 41 faces, nearly all of elements, were 0.31 eV off, and 0.11 eV too low on average. Works between other compounds, and the distance, are unchecked. About a fifth of the library was added after this comparison: most of its magnets, ordered alloys and semimetals, every crystal of over 24 atoms, and those with Pr, Nd or a noble gas.", "properties": {"work of separation": {"bar": "missed, with an error in a change of 1.18 J/m², against a bar of 0.45 and 1.44 for predicting no change", "least_change_taken_as_resolved": "1.45 J/m²"}, "contact potential": {"bar": "missed, with an error in a change of 0.41 eV, against a bar of 0.30 and 0.82 for predicting no change", "least_change_taken_as_resolved": "0.45 eV"}}}, "warnings": ["Only those faces of Ir₃Si₄ that have small cells were tried, so it may have one of lower energy.", "Nothing tests how far the two crystals would react in time, or whether this interface could be grown. Other faces, endings or oxygen contents can give very different values."], "substrate": {"formula": "Ir3Si4", "space_group": "Pnma", "lattice_lengths_A": [18.859, 3.691, 5.79], "face": "(100)", "cells_in_the_ending": 1, "outer_planes_before_relaxing": "Si, Ir₂ at 1.0 Å, Si at 1.6 Å, Si at 2.6 Å", "on_the_relaxed_bare_face": "each element's outermost atom lies at a depth of 0.0 Å for Si and 0.9 Å for Ir", "bare_work_function_eV": 4.86}, "film": {"formula": "Ti2AlN", "space_group": "P6_3/mmc", "lattice_lengths_A": [2.975, 2.975, 13.605], "face": "(0001)", "cells_in_the_ending": 1, "outer_planes_before_relaxing": "Ti, N at 1.2 Å, Ti at 2.3 Å", "on_the_relaxed_bare_face": "each element's outermost atom lies at a depth of 0.0 Å for Ti, 1.2 Å for N and 4.6 Å for Al", "note": "The lattice lengths are the unstrained crystal's, and the bare levels the strained film's.", "bare_work_function_eV": 4.95}, "fit": "12 cells of Ti₂AlN(0001) on 4 of Ir₃Si₄(100), with [11-20] along [001], in 85.5 Å² and 208 atoms; the film is strained by −2.7% and −4.5% in the plane and +2.2% along its normal", "values": {"work_of_separation_J_per_m2": 4.61, "shortest_distance_across_A": 2.29, "contact_potential_eV": 0.1}, "standard_errors": {"work_of_separation_J_per_m2": 0.17, "contact_potential_eV": 0.09, "shortest_distance_across_A": 0.06}, "definitions": {"work_of_separation_J_per_m2": "The energy to part the interface into two relaxed slabs, with the film still strained.", "shortest_distance_across_A": "The shortest distance between an atom of the substrate and one of the film.", "contact_potential_eV": "The film's work function less the substrate's, on the bare faces that join.", "standard_errors": "Rough allowances for tied endings, a field in a slab, charge in r²SCAN's bands or a semimetal's gap on the k-mesh. They aren't statistical, and leave out the method's own error."}, "search": ["the learned potential PET-MAD, with D3's dispersion, relaxed 48 placings of 6 pairs of endings, and has a work of separation of 5.28 J/m² for this one", "Ir₃Si₄ ends, before relaxing and in one cell of its face, in Si, Ir₂ at 1.0 Å, Si at 1.6 Å, Si at 2.6 Å", "Ti₂AlN ends, before relaxing and in one cell of its face, in Ti, N at 1.2 Å, Ti at 2.3 Å"], "other_endings": ["in the same DFT with Ir₃Si₄ ending in Si, Ir at 0.3 Å, Ir at 1.5 Å, Si at 1.9 Å, which ranks 0.18 J/m² behind: contact potential +0.27 eV and work of separation 4.27 J/m², with a bare work function of 4.69 eV for Ir₃Si₄ and Ti–Si nearest across (its joined cell's furthest atom, of Si, moved 1.27 Å; less sure, for a rearranged joined cell)", "in the same DFT with Ir₃Si₄ ending in Si, Si at 1.0 Å, Ir₂ at 1.6 Å, Si at 2.6 Å, which ranks 0.29 J/m² behind: contact potential +0.47 eV and work of separation 4.17 J/m², with a bare work function of 4.48 eV for Ir₃Si₄ and Ti–Si nearest across (its joined cell's furthest atom, of Ir, moved 1.06 Å)", "another pair of endings ties with the first, in this ranking or in the potential's alone, so its values could have come first"], "bonding": "shortest distance across 2.29 Å (Ti–Si, the film's atom first); contacts within 1.17 times their covalent radii and 0.7 Å of both atoms' shortest: Ti–Si 14.0 per nm² at 2.29–3.02 Å, Ti–Ir 21.1 per nm² at 2.71–3.36 Å", "structure": {"cell_A": [[0.0, 5.79, 0.0], [-14.764, 0.0, 0.0], [0.0, 0.0, 44.8]], "symbols": "Si Ir Ir Si Si Si Ir Ir Si Si Si Ir Ir Si Si Ir Ir Si Si Si Ir Ir Si Si Si Ir Ir Si Si Ir Ir Si Si Si Ir Ir Si Si Si Ir Ir Si Si Ir Ir Si Si Si Ir Ir Si Si Si Ir Ir Si Si Ir Ir Si Si Si Ir Ir Si Si Si Ir Ir Si Si Ir Ir Si Si Si Ir Ir Si Si Si Ir Ir Si Si Ir Ir Si Si Si Ir Ir Si Si Si Ir Ir Si Si Ir Ir Si Si Si Ir Ir Si Si Si Ir Ir Si Al Ti N Ti Al Ti N Ti Al Ti N Ti Al Ti N Ti Al Ti N Ti Al Ti N Ti Al Ti N Ti Al Ti N Ti Al Ti N Ti Al Ti N Ti Al Ti N Ti Al Ti N Ti Al Ti N Ti Al Ti N Ti Al Ti N Ti Al Ti N Ti Al Ti N Ti Al Ti N Ti Al Ti N Ti Al Ti N Ti Al Ti N Ti Al Ti N Ti Al Ti N Ti Al Ti N Ti", "substrate_atoms": 112, "positions_from_the_learned_potential_A": [[-8.31, 1.75, 6.9], [-10.16, 2.94, 7.83], [-8.31, 5.16, 7.78], [-10.16, 0.63, 8.22], [-8.31, 3.32, 9.36], [-8.31, 0.15, 10.07], [-10.15, 1.72, 10.46], [-8.31, 4.03, 11.63], [-10.15, 5.64, 11.98], [-10.15, 2.45, 12.75], [-8.3, 5.14, 13.75], [-10.15, 0.62, 14.32], [-8.3, 2.9, 14.36], [-10.15, 4.15, 15.38], [-8.3, 1.25, 16.13], [-10.15, 0.0, 17.15], [-8.3, 3.52, 17.19], [-10.15, 2.25, 17.76], [-8.3, 5.34, 18.76], [-8.34, 2.72, 19.5], [-10.17, 1.12, 19.9], [-8.38, 4.66, 21.04], [-10.21, 3.0, 21.43], [-10.08, 0.43, 22.23], [-8.28, 3.36, 23.03], [-10.03, 2.2, 23.87], [-8.03, 5.6, 23.88], [-10.07, 4.65, 24.43], [-4.62, 1.75, 6.9], [-6.46, 2.94, 7.83], [-4.62, 5.16, 7.78], [-6.47, 0.63, 8.22], [-4.62, 3.32, 9.36], [-4.62, 0.15, 10.07], [-6.46, 1.72, 10.46], [-4.61, 4.03, 11.63], [-6.46, 5.64, 11.98], [-6.46, 2.45, 12.75], [-4.61, 5.14, 13.75], [-6.46, 0.62, 14.32], [-4.61, 2.9, 14.36], [-6.46, 4.15, 15.38], [-4.61, 1.25, 16.13], [-6.46, 0.0, 17.15], [-4.61, 3.52, 17.19], [-6.46, 2.25, 17.76], [-4.61, 5.34, 18.76], [-4.58, 2.73, 19.5], [-6.46, 1.13, 19.82], [-4.54, 4.69, 21.05], [-6.45, 3.1, 21.22], [-6.46, 0.07, 21.98], [-4.65, 3.42, 23.06], [-6.43, 2.03, 23.31], [-4.93, 5.6, 24.0], [-6.52, 3.91, 24.56], [-0.93, 1.75, 6.9], [-2.77, 2.94, 7.83], [-0.93, 5.16, 7.78], [-2.78, 0.63, 8.22], [-0.93, 3.32, 9.36], [-0.92, 0.15, 10.07], [-2.77, 1.72, 10.46], [-0.92, 4.03, 11.63], [-2.77, 5.64, 11.98], [-2.77, 2.45, 12.75], [-0.92, 5.14, 13.75], [-2.77, 0.62, 14.32], [-0.92, 2.9, 14.36], [-2.77, 4.15, 15.38], [-0.92, 1.25, 16.13], [-2.77, 0.0, 17.15], [-0.92, 3.52, 17.19], [-2.77, 2.25, 17.76], [-0.92, 5.34, 18.76], [-0.91, 2.72, 19.53], [-2.76, 1.12, 19.88], [-0.91, 4.57, 21.1], [-2.73, 3.0, 21.43], [-2.84, 0.43, 22.2], [-0.98, 3.44, 23.28], [-2.91, 2.21, 23.84], [-0.99, 0.08, 23.76], [-2.85, 4.62, 24.43], [-12.0, 1.75, 6.9], [-13.85, 2.94, 7.83], [-12.0, 5.16, 7.78], [-13.85, 0.63, 8.22], [-12.0, 3.32, 9.36], [-12.0, 0.15, 10.07], [-13.84, 1.72, 10.46], [-12.0, 4.03, 11.63], [-13.84, 5.64, 11.98], [-13.84, 2.45, 12.75], [-12.0, 5.14, 13.75], [-13.84, 0.62, 14.32], [-12.0, 2.9, 14.36], [-13.84, 4.15, 15.38], [-12.0, 1.25, 16.13], [-13.84, 0.0, 17.15], [-12.0, 3.52, 17.19], [-13.84, 2.25, 17.76], [-12.0, 5.34, 18.76], [-12.01, 2.72, 19.53], [-13.84, 1.13, 19.92], [-12.02, 4.58, 21.11], [-13.84, 3.03, 21.49], [-13.84, 0.49, 22.26], [-11.96, 3.45, 23.32], [-13.85, 2.3, 23.99], [-11.97, 0.07, 23.8], [-13.88, 4.66, 24.5], [-7.23, 0.67, 37.9], [-6.42, 5.01, 35.65], [-5.6, 0.67, 34.45], [-7.25, 0.67, 33.25], [-6.44, 5.01, 31.01], [-7.26, 0.7, 28.75], [-5.56, 0.72, 27.6], [-6.41, 5.11, 26.53], [-9.69, 2.12, 37.9], [-8.88, 0.67, 35.65], [-8.07, 2.12, 34.45], [-9.71, 2.12, 33.25], [-8.9, 0.67, 31.01], [-9.72, 2.1, 28.71], [-8.07, 2.13, 27.51], [-8.93, 0.69, 26.28], [-7.23, 3.57, 37.9], [-6.42, 2.12, 35.65], [-5.6, 3.56, 34.45], [-7.25, 3.56, 33.25], [-6.44, 2.12, 31.01], [-7.27, 3.57, 28.75], [-5.61, 3.6, 27.61], [-6.39, 2.14, 26.36], [-9.69, 5.01, 37.9], [-8.88, 3.56, 35.65], [-8.07, 5.01, 34.45], [-9.71, 5.01, 33.25], [-8.9, 3.56, 31.01], [-9.71, 5.01, 28.75], [-8.09, 5.04, 27.55], [-8.87, 3.58, 26.32], [-12.15, 0.67, 37.9], [-11.34, 5.01, 35.65], [-10.53, 0.67, 34.45], [-12.17, 0.67, 33.25], [-11.36, 5.01, 31.01], [-12.16, 0.65, 28.78], [-10.55, 0.66, 27.51], [-11.42, 5.0, 26.46], [-14.61, 2.12, 37.9], [-13.8, 0.67, 35.65], [-12.99, 2.12, 34.45], [-14.63, 2.12, 33.25], [-13.82, 0.67, 31.01], [-14.65, 2.08, 28.78], [-12.97, 2.05, 27.63], [-13.79, 0.64, 26.32], [-12.15, 3.57, 37.9], [-11.34, 2.12, 35.65], [-10.53, 3.56, 34.45], [-12.17, 3.56, 33.25], [-11.36, 2.12, 31.01], [-12.15, 3.52, 28.8], [-10.53, 3.54, 27.54], [-11.39, 2.09, 26.24], [-14.61, 5.01, 37.9], [-13.8, 3.56, 35.65], [-12.99, 5.01, 34.45], [-14.63, 5.01, 33.25], [-13.82, 3.56, 31.01], [-14.64, 5.01, 28.8], [-13.01, 4.98, 27.67], [-13.8, 3.48, 26.59], [-2.3, 0.67, 37.9], [-1.5, 5.01, 35.65], [-0.68, 0.67, 34.45], [-2.33, 0.67, 33.25], [-1.51, 5.01, 31.01], [-2.33, 0.69, 28.74], [-0.67, 0.67, 27.56], [-1.45, 5.01, 26.45], [-4.77, 2.12, 37.9], [-3.96, 0.67, 35.65], [-3.14, 2.12, 34.45], [-4.79, 2.12, 33.25], [-3.98, 0.67, 31.01], [-4.77, 2.15, 28.75], [-3.11, 2.14, 27.53], [-3.91, 0.69, 26.31], [-2.3, 3.57, 37.9], [-1.5, 2.12, 35.65], [-0.68, 3.56, 34.45], [-2.33, 3.56, 33.25], [-1.51, 2.12, 31.01], [-2.33, 3.56, 28.76], [-0.7, 3.54, 27.61], [-1.47, 2.07, 26.21], [-4.77, 5.01, 37.9], [-3.96, 3.56, 35.65], [-3.14, 5.01, 34.45], [-4.79, 5.01, 33.25], [-3.98, 3.56, 31.01], [-4.77, 5.04, 28.78], [-3.14, 5.02, 27.6], [-3.98, 3.58, 26.37]], "relaxed_positions_A": [[-8.31, 1.75, 6.9], [-10.16, 2.94, 7.83], [-8.31, 5.16, 7.78], [-10.16, 0.63, 8.22], [-8.31, 3.32, 9.36], [-8.31, 0.15, 10.07], [-10.15, 1.72, 10.46], [-8.31, 4.03, 11.63], [-10.15, 5.64, 11.98], [-10.15, 2.45, 12.75], [-8.3, 5.14, 13.75], [-10.15, 0.62, 14.32], [-8.3, 2.9, 14.36], [-10.15, 4.15, 15.38], [-8.3, 1.25, 16.13], [-10.15, 0.0, 17.15], [-8.3, 3.52, 17.19], [-10.15, 2.25, 17.76], [-8.3, 5.34, 18.76], [-8.33, 2.73, 19.52], [-10.18, 1.13, 19.9], [-8.34, 4.66, 21.03], [-10.19, 3.04, 21.43], [-10.07, 0.5, 22.25], [-8.3, 3.41, 23.08], [-10.08, 2.27, 23.91], [-8.12, 5.65, 23.84], [-10.11, 4.68, 24.48], [-4.62, 1.75, 6.9], [-6.46, 2.94, 7.83], [-4.62, 5.16, 7.78], [-6.47, 0.63, 8.22], [-4.62, 3.32, 9.36], [-4.62, 0.15, 10.07], [-6.46, 1.72, 10.46], [-4.61, 4.03, 11.63], [-6.46, 5.64, 11.98], [-6.46, 2.45, 12.75], [-4.61, 5.14, 13.75], [-6.46, 0.62, 14.32], [-4.61, 2.9, 14.36], [-6.46, 4.15, 15.38], [-4.61, 1.25, 16.13], [-6.46, 0.0, 17.15], [-4.61, 3.52, 17.19], [-6.46, 2.25, 17.76], [-4.61, 5.34, 18.76], [-4.6, 2.73, 19.52], [-6.46, 1.1, 19.8], [-4.59, 4.67, 21.05], [-6.46, 3.02, 21.29], [-6.45, 0.23, 22.02], [-4.66, 3.42, 23.12], [-6.48, 2.07, 23.5], [-4.83, 5.64, 23.94], [-6.52, 4.06, 24.56], [-0.93, 1.75, 6.9], [-2.77, 2.94, 7.83], [-0.93, 5.16, 7.78], [-2.78, 0.63, 8.22], [-0.93, 3.32, 9.36], [-0.92, 0.15, 10.07], [-2.77, 1.72, 10.46], [-0.92, 4.03, 11.63], [-2.77, 5.64, 11.98], [-2.77, 2.45, 12.75], [-0.92, 5.14, 13.75], [-2.77, 0.62, 14.32], [-0.92, 2.9, 14.36], [-2.77, 4.15, 15.38], [-0.92, 1.25, 16.13], [-2.77, 0.0, 17.15], [-0.92, 3.52, 17.19], [-2.77, 2.25, 17.76], [-0.92, 5.34, 18.76], [-0.92, 2.74, 19.54], [-2.76, 1.13, 19.89], [-0.93, 4.61, 21.08], [-2.76, 3.03, 21.42], [-2.9, 0.49, 22.24], [-0.96, 3.5, 23.27], [-2.87, 2.27, 23.88], [-0.98, 0.12, 23.77], [-2.8, 4.64, 24.48], [-12.0, 1.75, 6.9], [-13.85, 2.94, 7.83], [-12.0, 5.16, 7.78], [-13.85, 0.63, 8.22], [-12.0, 3.32, 9.36], [-12.0, 0.15, 10.07], [-13.84, 1.72, 10.46], [-12.0, 4.03, 11.63], [-13.84, 5.64, 11.98], [-13.84, 2.45, 12.75], [-12.0, 5.14, 13.75], [-13.84, 0.62, 14.32], [-12.0, 2.9, 14.36], [-13.84, 4.15, 15.38], [-12.0, 1.25, 16.13], [-13.84, 0.0, 17.15], [-12.0, 3.52, 17.19], [-13.84, 2.25, 17.76], [-12.0, 5.34, 18.76], [-12.01, 2.75, 19.55], [-13.84, 1.15, 19.92], [-12.01, 4.62, 21.1], [-13.84, 3.09, 21.48], [-13.86, 0.56, 22.27], [-11.99, 3.52, 23.34], [-13.86, 2.36, 24.04], [-11.99, 0.12, 23.83], [-13.9, 4.72, 24.54], [-7.2, 0.74, 37.98], [-6.39, 5.07, 35.72], [-5.57, 0.73, 34.52], [-7.22, 0.73, 33.32], [-6.4, 5.07, 31.08], [-7.22, 0.77, 28.79], [-5.51, 0.81, 27.61], [-6.37, 5.18, 26.56], [-9.66, 2.18, 37.98], [-8.85, 0.73, 35.72], [-8.03, 2.18, 34.52], [-9.68, 2.18, 33.32], [-8.87, 0.73, 31.08], [-9.67, 2.17, 28.75], [-8.02, 2.19, 27.53], [-8.88, 0.75, 26.29], [-7.2, 3.63, 37.98], [-6.39, 2.18, 35.72], [-5.57, 3.63, 34.52], [-7.22, 3.63, 33.32], [-6.4, 2.18, 31.08], [-7.24, 3.64, 28.8], [-5.57, 3.67, 27.65], [-6.35, 2.24, 26.4], [-9.66, 5.08, 37.98], [-8.85, 3.63, 35.72], [-8.03, 5.08, 34.52], [-9.68, 5.08, 33.32], [-8.87, 3.63, 31.08], [-9.67, 5.07, 28.8], [-8.06, 5.11, 27.59], [-8.84, 3.65, 26.35], [-12.12, 0.74, 37.98], [-11.31, 5.07, 35.72], [-10.49, 0.73, 34.52], [-12.14, 0.73, 33.32], [-11.33, 5.07, 31.08], [-12.11, 0.71, 28.84], [-10.51, 0.72, 27.56], [-11.39, 5.05, 26.52], [-14.58, 2.18, 37.98], [-13.77, 0.73, 35.72], [-12.96, 2.18, 34.52], [-14.6, 2.18, 33.32], [-13.79, 0.73, 31.08], [-14.6, 2.14, 28.82], [-12.94, 2.11, 27.68], [-13.76, 0.69, 26.36], [-12.12, 3.63, 37.98], [-11.31, 2.18, 35.72], [-10.49, 3.63, 34.52], [-12.14, 3.63, 33.32], [-11.33, 2.18, 31.08], [-12.1, 3.58, 28.85], [-10.49, 3.6, 27.58], [-11.37, 2.14, 26.28], [-14.58, 5.08, 37.98], [-13.77, 3.63, 35.72], [-12.96, 5.08, 34.52], [-14.6, 5.08, 33.32], [-13.79, 3.63, 31.08], [-14.6, 5.07, 28.86], [-12.98, 5.04, 27.71], [-13.76, 3.53, 26.61], [-2.27, 0.74, 37.98], [-1.47, 5.07, 35.72], [-0.65, 0.73, 34.52], [-2.3, 0.73, 33.32], [-1.48, 5.07, 31.08], [-2.29, 0.76, 28.8], [-0.63, 0.73, 27.61], [-1.41, 5.07, 26.49], [-4.73, 2.18, 37.98], [-3.93, 0.73, 35.72], [-3.11, 2.18, 34.52], [-4.76, 2.18, 33.32], [-3.94, 0.73, 31.08], [-4.73, 2.21, 28.8], [-3.07, 2.2, 27.56], [-3.86, 0.76, 26.31], [-2.27, 3.63, 37.98], [-1.47, 2.18, 35.72], [-0.65, 3.63, 34.52], [-2.3, 3.63, 33.32], [-1.48, 2.18, 31.08], [-2.29, 3.62, 28.81], [-0.66, 3.59, 27.64], [-1.44, 2.13, 26.26], [-4.73, 5.08, 37.98], [-3.93, 3.63, 35.72], [-3.11, 5.08, 34.52], [-4.76, 5.08, 33.32], [-3.94, 3.63, 31.08], [-4.73, 5.12, 28.82], [-3.1, 5.09, 27.63], [-3.92, 3.65, 26.41]], "largest_force_eV_per_A": 0.052}, "run_times": ["structure search with the learned potential PET-MAD and D3 (208 atoms): 425 s on 16 vCPUs (AMD EPYC).", "r²SCAN+rVV10 relaxation of a slab in our DFT code, 7 runs (96 to 208 atoms): 50 to 1,215 s each on 16 vCPUs (AMD EPYC).", "r²SCAN+rVV10 single point of a slab in our DFT code, 7 runs (96 to 208 atoms): 32 to 446 s each on 16 vCPUs (AMD EPYC)."]}